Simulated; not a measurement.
{"property": "capture of carriers at a defect's level", "host": "4H-SiC", "formula": "SiC", "space_group": "P6_3mc", "defect": "Cd on a site of Si", "symbol": "Cd_Si", "level": "(-1/-2)", "lies_on": "the hexagonal site of Si", "series": ["Capture at the levels of Cd_Si in 4H-SiC", "Capture at the (-1/-2) level of Cd_Si in 4H-SiC, alone and with a neighbouring defect", "Capture at the (-1/-2) level of defects on a site of Si in 4H-SiC", "Capture at the (-1/-2) level of Cd on a group-IV site, in several hosts"], "method": "Every value is calculated by DFT, and not measured, in our plane-wave PAW DFT code. Each is under its method's name: the screened hybrid HSE06; DD-r²SCAN, which is r²SCAN with a share of 1/ε∞ = 0.151 of unscreened exact exchange; the middle-range hybrid HISS; or plain r²SCAN, whose gap is too narrow. The cell has 160 sites, on r²SCAN's lattice, with a shifted 2×2×2 k-mesh and smooth cutoffs centred on 390 eV (HSE06, DD-r²SCAN, HISS and r²SCAN). Each charge's start came from a search of many sites, shapes and spins in r²SCAN and HSE06. HSE06 relaxed those starts. To find two states that a downhill path joins, one charge's structure is then given the other charge and relaxed. Each method relaxed both states at those spins, and followed each along the line through the minima, with closed shells kept unpolarised. Lower electronic states were searched for at both minima's structures, and not at the other points. The points take a looser SCF tolerance than the default, which moved a test's energy by under 0.2 meV. Where the carrier leaves its orbital on the defect, the difference of the two curves is extended as a straight line. Levels have Kumagai and Oba's correction (Phys. Rev. B 89, 195205), and count from that method's own band edges. The ions beyond the cell are added, as a second vibration that a point charge displaces, to the relaxation energies, Huang–Rhys factors, light, barriers and cross-sections. Cross-sections follow Alkauskas, Yan and Van de Walle (Phys. Rev. B 90, 075202), on each method's anharmonic curves. All take HSE06's electron–phonon coupling with the bands within 26 meV of the edge, uncorrected for the cell's charge, and a point charge's Sommerfeld factor at HSE06's harmonic mean mass. That analysis is by our own code. There is no spin–orbit coupling, dispersion term, vibrational entropy or narrowing of the gap by vibrations.", "lab_check": {"result": "This kind missed most of the marks that were set before it was compared with measurements. Only its levels passed. The figures are HSE06's, mostly for Si, Ge and GaN, and no gate oxide or silicon nitride was checked.", "levels": "Passed in HSE06 and DD-r²SCAN, and missed in the other two. 55 of 57 were found, and missed by 0.13 eV on average (10% of the gap), and by up to 0.67. DD-r²SCAN's missed by 0.13, HISS's by 0.18 and r²SCAN's by 0.28. Differences within a host missed by 0.14 eV, which is 90% of their mean size, though those over 0.2 eV had the right sign in 93% of pairs. The only three in oxides (Ga₂O₃ and ZnO) were all about 0.4 eV too shallow (34 to 71% of their depth). HSE06's gaps of GaN and AlN are 8% too narrow, and the other hybrids' 5 to 16% too wide. Oxides' gaps may be further off.", "relaxation_energies": "Missed. 20 were too large by 0.17 eV on average (53% of the measured mean), as an offset and not a factor, and the other hybrids' were larger still. In GaN about 0.07 eV of that comes from how the measured ones are defined. Changes within a host were good to 28%, and those over 0.1 eV had the right sign in 96% of pairs. Ten phonon energies were 37% too low, largely as they leave out the ions beyond the cell.", "light": "Missed. All 16 energies were too low, by 0.45 eV on average (17%; DD-r²SCAN's missed by 12% and HISS's by 11%) and by up to 1.3 in ZnO, though changes over 0.2 eV within a host all had the right sign. Ten widths in GaN were within 11% on average, but their order was unreliable.", "cross_sections": "Missed badly. 30 of 44 got a value. The 16 that release under three times their relaxation energy were off by a median factor of 10, and by up to 10⁵. The other 14 were off by a median factor of about 6,000, and by up to 10¹⁰ or more, nearly all too low, as were all 7 at attractive centres.", "barriers": "Missed. The cross-sections' own had a value for only 11, which missed by 0.02 eV on average, or as much as their size. Of the 16 classical barriers on the curves, 8 were under 0.1 eV, and the rest were 0.12 to 2.3 eV. So a high barrier or a small cross-section here doesn't show that the real capture is slow."}, "known_error": "A random sample, of 69 levels of 25 defects, was repeated in HSE06 in a cell about twice as large, at one k-point. In gaps over 2 eV the levels moved by 0.3% of the gap on average, the relaxation energies by 1.5% of their mean and the barriers by 5% of theirs. In narrower gaps those were 1.3%, 7% and 27%, the last mostly in a few cases. Cross-sections typically moved under twofold, but at worst by over 10⁵ (in Ge). By the later, fuller set of those repeats, about one in nine distances between the minima, and one in seven Huang–Rhys factors, moved by 10% or more. Searching 26 crossings in all coordinates changed their barriers by about 20% of their mean, and lowered 5 by over 0.1 eV. In a small cell, VASP's HSE06 repeated 172 sums of the two relaxation energies to 0.3% of their mean in the wider gaps, and to 0.5% in the narrower. In one more it ended in another electronic state, and was 55% higher. A barrier that rests on an extended curve is rough. Searching 47 defects again, with three times the random moves, found a state that was over 0.1 eV lower at 5 of their 154 stable charges (3%), all in oxides.", "definitions": "Q is the mass-weighted distance along the straight line from the higher charge's minimum (x = 0) to the lower's (x = 1). A charge's relaxation energy is its energy at the other's structure above its own minimum. Its phonon energy is from the cell's curvature along Q about that minimum, and its Huang–Rhys factor counts the phonons in its relaxation. A barrier on the curves is the least classical energy at which the two states meet, with the carrier at its band's edge. Tunnelling or a crossing off the line can make a real activation energy far lower, and a repulsive centre's field adds to it. Marcus's is (released − λ)²/4λ, for the mean relaxation energy λ, where the two are within twofold. A capture is inverted if it releases more than the final charge's relaxation energy. Light's energies are vertical ones, between the level and that band's edge. They're given where they lie in the gap and both charges keep the carrier on the defect, and don't show that it glows. A width is at half height, for a Gaussian. It takes one vibration along the line for all those in the cell, and so is narrower than they would give wherever soft and stiff ones both take part. A cross-section is for direct capture by many phonons alone, into one final structure, and is the coefficient over √(3kT/m), with the density-of-states mass. It leaves out capture through excited or hydrogen-like states, other vibrations, Auger capture and light, so a real one can be far larger. The carrier is taken to be in its band, though many oxides trap holes by themselves. A host's atom between the sites, with an empty site beside it, has sometimes just swung aside by about 1 Å, with its bonds whole. A small v is a vacancy.", "band_gap_eV": {"HSE06": 3.14, "DD-r²SCAN": 3.5, "HISS": 3.68, "r²SCAN": 2.61}, "level_above_valence_band_eV": {"HSE06": 1.4, "DD-r²SCAN": 1.58, "HISS": 1.67, "r²SCAN": 1.15}, "distance_between_the_minima_u½Å": {"HSE06": 0.76, "DD-r²SCAN": 0.78, "HISS": 0.89, "r²SCAN": 0.64}, "longest_move_of_an_atom_Å": {"HSE06": 0.05, "DD-r²SCAN": 0.06, "HISS": 0.06, "r²SCAN": 0.05}, "part_of_each_relaxation_energy_from_ions_beyond_the_cell_eV": 0.09, "states": [{"charge": -1, "net_spin_μB": 1, "structure_in_HSE06": "One Cd lies on a 4-fold site of Si, with 4 C at 2.13 to 2.23 Å.", "relaxation_energy_eV": {"HSE06": 0.3, "DD-r²SCAN": 0.31, "HISS": 0.37, "r²SCAN": 0.22}, "phonon_energy_meV": {"HSE06": 55, "DD-r²SCAN": 56, "HISS": 54, "r²SCAN": 55}, "Huang_Rhys_factor": {"HSE06": 4.5, "DD-r²SCAN": 4.8, "HISS": 5.9, "r²SCAN": 3.1}}, {"charge": -2, "net_spin_μB": 0, "structure_in_HSE06": "One Cd lies on a 4-fold site of Si, with 4 C at 2.15 to 2.16 Å.", "relaxation_energy_eV": {"HSE06": 0.33, "DD-r²SCAN": 0.35, "HISS": 0.41, "r²SCAN": 0.27}, "phonon_energy_meV": {"HSE06": 60, "DD-r²SCAN": 61, "HISS": 60, "r²SCAN": 62}, "Huang_Rhys_factor": {"HSE06": 4.8, "DD-r²SCAN": 5.0, "HISS": 6.1, "r²SCAN": 3.7}}], "electron_capture": {"reaction": "Cd_Si(-1) + e⁻ → Cd_Si(-2)", "centre": "repulsive", "energy_released_eV": {"HSE06": 1.74, "DD-r²SCAN": 1.92, "HISS": 2.01, "r²SCAN": 1.46}, "Marcus's_barrier_eV": {"HSE06": 1.61, "DD-r²SCAN": 1.9, "HISS": 1.7, "r²SCAN": 1.49}, "emitted_light_eV": {"HSE06": 1.4, "DD-r²SCAN": 1.57, "HISS": 1.61, "r²SCAN": 1.19}, "its_width_at_0_K_eV": {"HSE06": 0.38, "DD-r²SCAN": 0.39, "HISS": 0.41, "r²SCAN": 0.36}, "absorbed_light_that_frees_the_carrier_eV": {"HSE06": 2.03, "DD-r²SCAN": 2.24, "HISS": 2.38, "r²SCAN": 1.68}, "doubts_on_the_cross_section": "In HSE06 the capture releases over three times its relaxation energy, where one vibration gives far too little, and other routes usually take over.", "direct_multiphonon_cross_section_at_300_K_cm²": {"HSE06": "under 1e-24", "DD-r²SCAN": "under 1e-24", "HISS": "under 1e-24", "r²SCAN": 3.3e-24}, "in_HSE06": {"coupling_eV_per_u½Å": 0.0088, "coupling_taken_at": "Cd_Si(-2)", "Sommerfeld_factor_at_300_K": 0.014}}, "hole_capture": {"reaction": "Cd_Si(-2) + h⁺ → Cd_Si(-1)", "centre": "attractive", "energy_released_eV": {"HSE06": 1.4, "DD-r²SCAN": 1.58, "HISS": 1.67, "r²SCAN": 1.15}, "barrier_rests_on_an_extended_curve_in": "HSE06, DD-r²SCAN, HISS and r²SCAN", "Marcus's_barrier_eV": {"HSE06": 0.95, "DD-r²SCAN": 1.17, "HISS": 1.05, "r²SCAN": 0.82}, "emitted_light_eV": {"HSE06": 1.11, "DD-r²SCAN": 1.26, "HISS": 1.3, "r²SCAN": 0.93}, "its_width_at_0_K_eV": {"HSE06": 0.34, "DD-r²SCAN": 0.35, "HISS": 0.37, "r²SCAN": 0.29}, "absorbed_light_that_frees_the_carrier_eV": {"HSE06": 1.74, "DD-r²SCAN": 1.93, "HISS": 2.08, "r²SCAN": 1.42}, "doubts_on_the_cross_section": "In HSE06 the capture releases over three times its relaxation energy, where one vibration gives far too little, and other routes usually take over. An attractive centre often captures much faster through its hydrogen-like states.", "direct_multiphonon_cross_section_at_300_K_cm²": {"HSE06": 1.4e-18, "DD-r²SCAN": 1.3e-19, "HISS": 1.9e-19, "r²SCAN": 4.8e-18}, "its_range_among_the_hybrids_in_decades": 1.0, "in_HSE06": {"coupling_eV_per_u½Å": 0.07, "coupling_taken_at": "Cd_Si(-1)", "Sommerfeld_factor_at_300_K": 27.0, "coefficient_at_300_K_cm³_per_s": 1.3e-11, "cross_section_cm²": {"150 K": 1.7e-18, "450 K": 2.1e-18}, "its_activation_energy_near_300_K_eV": 0.01}}, "agreement_between_methods": {"the_level_lies": {"in the gap's lower half": "HSE06, DD-r²SCAN, HISS and r²SCAN"}, "the_lower_barrier_on_the_curves_is": {"neither, within 0.05 eV or both too high": "HSE06, DD-r²SCAN and HISS", "the electron's": "r²SCAN"}, "the_electron's_capture_is": {"inverted": "HSE06, DD-r²SCAN, HISS and r²SCAN"}, "the_hole's_capture_is": {"inverted": "HSE06, DD-r²SCAN, HISS and r²SCAN"}, "range_of_λ_among_the_hybrids_as_percent_of_its_mean": 22}, "atoms_in_HSE06": {"orbital_that_takes_the_carrier": "By Löwdin's projections at x = 0.5 and one k-point, which can make like atoms differ, it has 45% on C4 (mostly p), 7% on C2 (mostly p), 7% on Cd1 (mostly p), 5% on C5 (mostly p) and 5% on C1 (mostly p), and 6% on the half of the atoms that is furthest from the defect.", "bonds_and_near_distances_that_change_most_Å_from_-1_to_-2": ["C4–Cd1 2.229 → 2.151", "Si3–C4 1.848 → 1.805", "Si4–C4 1.847 → 1.805", "Si5–C4 1.850 → 1.810", "Si1–C2 1.829 → 1.805", "C1–Si2 1.828 → 1.806"], "columns": "atom | place at x = 0, in Å from the defect's middle | move to x = 1, in Å | moments at x = 0 and 1, in μB | Bader charges likewise", "nearest_atoms": ["Cd1 | 0.00 0.00 0.00 | 0.00 0.04 -0.01 | 0.11 0.00 | 0.74 0.71", "C1 | -1.76 -0.95 -0.75 | 0.00 -0.02 0.01 | 0.04 0.00 | -2.63 -2.68", "C2 | 1.76 -0.95 -0.75 | 0.00 -0.02 0.01 | 0.05 0.00 | -2.62 -2.68", "C3 | 0.00 0.06 2.14 | 0.00 -0.02 0.01 | 0.03 0.00 | -2.63 -2.68", "C4 | 0.01 2.10 -0.76 | 0.00 -0.04 0.02 | 0.38 0.00 | -2.33 -2.68", "Si1 | 1.57 -2.62 -0.03 | 0.00 0.00 0.00 | 0.01 0.00 | 2.86 2.87", "Si2 | -1.57 -2.62 -0.03 | 0.00 0.00 0.00 | 0.01 0.00 | 2.86 2.87", "Si3 | -1.56 2.72 -0.01 | 0.04 0.00 -0.03 | 0.04 0.00 | 2.86 2.87", "Si4 | 1.57 2.73 -0.01 | -0.04 0.00 -0.03 | 0.03 0.00 | 2.86 2.87", "Si5 | 0.00 1.83 -2.59 | 0.00 0.02 0.05 | 0.03 0.00 | 2.87 2.88", "C5 | -1.54 4.50 -0.65 | -0.01 0.01 0.00 | 0.04 0.00 | -2.84 -2.88"]}, "curves_in_HSE06": {"columns": "x | Q in u½Å | the cell's energy in eV above its own minimum, of Cd_Si(-1) | of Cd_Si(-2). Brackets mark a point that the curve leaves out, as one charge's electrons are changing their state there or before it, and a dash one that wasn't obtained.", "points": ["-3.62 | -2.75 | 2.589 | 4.564", "-2.63 | -2.00 | 1.392 | 2.924", "-1.70 | -1.30 | 0.595 | 1.679", "-0.82 | -0.62 | 0.139 | 0.782", "0.00 | 0.00 | 0.000 | 0.243", "0.25 | 0.19 | 0.013 | 0.138", "0.50 | 0.38 | 0.052 | 0.062", "0.75 | 0.57 | 0.118 | 0.016", "1.00 | 0.76 | 0.208 | 0.000", "1.75 | 1.33 | (0.442) | 0.145", "2.52 | 1.92 | – | 0.609", "3.29 | 2.51 | – | 1.409", "4.08 | 3.11 | – | 2.610"]}, "host_crystal": {"primitive_cell_Å": ["3.0779 0.0000 0.0000", "-1.5390 2.6655 0.0000", "0.0000 0.0000 10.0772"], "supercell_matrix": [[0, 4, 0], [2, -1, -1], [-5, -2, 0]], "nearest_image_Å": 12.3, "means_over_directions_in_r²SCAN": {"optical_permittivity": 6.64, "static_permittivity": 10.0, "mean_longitudinal_optical_phonon_meV": 121}, "masses_of_one_band_and_valley_in_HSE06": {"electron": {"density_of_states": 0.35, "harmonic_mean": 0.34}, "hole": {"density_of_states": 1.6, "harmonic_mean": 0.68}}}, "run_times": ["HSE06 relaxation and search for lower electronic states in our DFT code, 3 runs (160 atoms): 19 to 26 s each on one H200.", "HSE06 in our DFT code: both charges' relaxations, the points of both curves, and the searches for lower electronic states (160 atoms): 169 s on one H200.", "HSE06 relaxation of the perfect supercell, and band edges in the primitive cell, in our DFT code (160 atoms): 12 s on one H200.", "HSE06 electron–phonon couplings with the band edges in our DFT code (160 atoms): 98 s on one H200.", "DD-r²SCAN in our DFT code: both charges' relaxations, the points of both curves, and the searches for lower electronic states (160 atoms): 171 s on one H200.", "DD-r²SCAN relaxation of the perfect supercell, and band edges in the primitive cell, in our DFT code (160 atoms): 15 s on one H100.", "HISS in our DFT code: both charges' relaxations, the points of both curves, and the searches for lower electronic states (160 atoms): 195 s on one H100.", "HISS relaxation of the perfect supercell, and band edges in the primitive cell, in our DFT code (160 atoms): 33 s on one H200.", "r²SCAN in our DFT code: both charges' relaxations, the points of both curves, and the searches for lower electronic states (160 atoms): 524 s on 32 vCPUs (AMD EPYC).", "r²SCAN relaxation of the perfect supercell, and band edges in the primitive cell, in our DFT code (160 atoms): 17 s on 32 vCPUs (AMD EPYC)."]}